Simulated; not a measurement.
{"formula": "Nb2Pt9Ag", "space_group": "P4/mmm", "property": "relaxed structure and formation energy", "method": {"name": "r²SCAN", "program": "our DFT code", "known_error": "On alloys and other crystals with few anions or none in our tests, it missed measured formation enthalpies by 0.05 eV per atom and volumes by 1.5% on average. Its competing phases and elements may have used any of our builds. Put on one zero, their energies agreed within 0.13 meV per atom in nine of ten, but about one magnetic run in fifty ended in another state."}, "notes": ["A learned potential took the relaxation's first steps, and DFT finished it. No distortion of lower symmetry was looked for, except any that an order of spins or orbitals brings, so the crystal may be unstable against one.", "The values with spin–orbit coupling rest on a further run, with no atom moved. All the others leave it out. In our tests on six compounds, our DFT code and VASP differed by 0.01 eV per atom on average in the coupling's effect on the formation energy.", "The hull is built from a list of measured and predicted phases of these elements, in the same method. Most of those were relaxed by a learned potential and then loosely by DFT, which in a few left the potential's cell as it was.", "In our tests the cohesive energies of 22 transition metals missed by 0.4 eV per atom on average, and a compound carries its elements' errors in proportion.", "The states at the Fermi level are averaged over about 0.1 eV.", "A label such as Pt1 counts that element's sites, in the structure's order.", "The formation energy is relative to bcc Nb, fcc Pt and fcc Ag.", "Our list of phases has no other structure of this formula, so none was compared."], "structure": {"cell": {"a": 3.987, "c": 11.829}, "sites": [["Nb", "2g", 0, 0, 0.3251], ["Pt", "1c", 0.5, 0.5, 0], ["Pt", "2e", 0, 0.5, 0.5], ["Pt", "2h", 0.5, 0.5, 0.3372], ["Pt", "4i", 0, 0.5, 0.1735], ["Ag", "1a", 0, 0, 0]], "relaxed_in": "r²SCAN", "before_relaxation": {"source": "a calculated one from the Alexandria database", "space_group": "P4/mmm", "cell": {"a": 4.01, "c": 11.964}, "sites": [["Nb", "2g", 0, 0, 0.3258], ["Pt", "1c", 0.5, 0.5, 0], ["Pt", "2e", 0, 0.5, 0.5], ["Pt", "2h", 0.5, 0.5, 0.3373], ["Pt", "4i", 0, 0.5, 0.1737], ["Ag", "1a", 0, 0, 0]]}}, "values": {"formation_energy_eV_per_atom": -0.522, "energy_above_hull_meV_per_atom": 4, "cohesive_energy_eV_per_atom": 6.09, "band_gap_eV": 0.0, "states_at_fermi_level_per_eV_per_atom": 0.43, "unenhanced_sommerfeld_coefficient_mJ_per_K2_per_mol_of_atoms": 1.02, "density_g_per_cm3": 18.1, "volume_Å3_per_atom": 15.67, "magnetic_order": "none", "formation_energy_with_spin_orbit_eV_per_atom": -0.501, "band_gap_with_spin_orbit_eV": 0.0, "states_at_fermi_level_with_spin_orbit_per_eV_per_atom": 0.45, "dimensions_of_bonding": 3, "is_polar": false, "nearest_neighbours_Å": {"Nb–Pt": 2.68, "Pt–Pt": 2.77, "Pt–Ag": 2.82}, "neighbours": {"Nb": "12 Pt (4 at 2.68, 4 at 2.82 and 4 at 2.87 Å) [cuboctahedron]", "Pt1": "4 Ag at 2.82 Å and 8 Pt at 2.86 Å [cuboctahedron]", "Pt2": "8 Pt (4 at 2.77 and 4 at 2.82 Å) and 4 Nb at 2.87 Å [cuboctahedron]", "Pt3": "8 Pt (4 at 2.77 and 4 at 2.78 Å) and 4 Nb at 2.82 Å [cuboctahedron]", "Pt4": "2 Nb at 2.68 Å, 8 Pt (2 at 2.78, 4 at 2.82 and 2 at 2.86 Å) and 2 Ag at 2.86 Å [cuboctahedron]", "Ag": "12 Pt (4 at 2.82 and 8 at 2.86 Å) [cuboctahedron]"}, "shortest_distances_of_other_pairs_Å": {"Nb–Ag": 3.85, "Nb–Nb": 3.99, "Ag–Ag": 3.99}, "lowest_mixture_of_other_formulas": [{"formula": "NbPt6Ag", "space_group": "P4/mmm", "share_of_atoms": 0.667, "formation_energy_eV_per_atom": -0.428, "structure_is_from": "Alexandria"}, {"formula": "NbPt3", "space_group": "Pmmn", "share_of_atoms": 0.333, "formation_energy_eV_per_atom": -0.724, "structure_is_from": "the Materials Project"}], "energy_above_that_mixture_meV_per_atom": 4}, "notes_on_the_results": {"notes": ["No lower state came from starting with parallel or opposed spins."]}, "run_times": {"relaxation_and_ground_state": ["The learned potential PET-MAD, first guess at the structure, which DFT may not use (12 atoms): 10 s on 4 vCPUs (AMD EPYC).", "Our DFT code, r²SCAN single point, 9 runs (12 atoms): from 10 s (50 k-points, spin-polarised) to 22 s (243 k-points, spin-polarised, light settings) on 4 vCPUs (AMD EPYC), summing to 2.4 min.", "Our DFT code, r²SCAN single point, 3 runs (24 atoms, spin-polarised, light settings): from 15 s (100 k-points) to 24 s (128 k-points) on 16 vCPUs (AMD EPYC), summing to 56 s.", "Our DFT code, r²SCAN relaxation, 2 runs (12 atoms): 10 s (196 k-points, 5 steps) and 11 s (486 k-points, 4 steps) on 16 vCPUs (AMD EPYC).", "Our DFT code, r²SCAN single point with band energies (12 atoms, 256 k-points, bands at 126 k-points): 13 s on 16 vCPUs (AMD EPYC).", "Our DFT code, r²SCAN single point with density of states (12 atoms, 150 k-points, 1,200-point k-mesh for the density of states): 12 s on 16 vCPUs (AMD EPYC).", "Our DFT code, r²SCAN+SOC single point with density of states (12 atoms, 150 k-points, 1,200-point k-mesh for the density of states): 32 s on 16 vCPUs (AMD EPYC).", "Together these used 46 vCPU-minutes."]}}